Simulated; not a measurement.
{"fragment": "Al", "formula": "Al", "covered_by": "Al*, 24 in the cell, or 17.1 a nm²", "face": "Al₃Ti(110)", "about": "Part of a network of reactions for the thermal atomic layer deposition of Al3Ti on itself. The slab was cut from the crystal at rev-vdW-DF2's lattice (a = 3.833, c = 8.610 Å), and is 8.1 Å thick, with its lowest 57% of atoms held and Al outermost. In rev-vdW-DF2 it had the lowest surface energy of 23 endings of 9 low-index faces that aren't polar, each in its smallest cell, at chemical potentials midway between those of the film's equilibria with its two neighbouring solids. In rev-vdW-DF2's tests of this slab with Cl, CO and an adatom, a finer k-mesh than the energies' moved an energy of adsorption by up to 0.03 eV (1.9%), a wider cell (where the site was the same) by 0.007 eV (0.5%), and more held layers by 0.07 eV (4.5%), where the percentages are of those energies' mean size.", "method": "Plane-wave PAW DFT in our DFT code. rev-vdW-DF2 made the structures and vibrations, from starts that learned potentials proposed, and r²SCAN+rVV10, optB88-vdW and RPBE are single points on those structures. optB88-vdW is close kin to rev-vdW-DF2, so their agreement shows little. RPBE has no dispersion, so it binds large fragments too weakly, to the slab and to each other. A star marks what is adsorbed. Energies are electronic, with no zero-point energy unless they say so. PET-MAD ran with D3 dispersion. The slab is Al66Ti18, with its lowest 48 atoms held, in a cell of 1.40 nm² by 25 Å, with a dipole correction. Its k-mesh is 2×2 shifted for structures and 3×3 shifted for energies, which are extrapolated from a Gaussian smearing of 0.2 eV. Each energy had a search for lower electronic states. rev-vdW-DF2's also tested for a magnet, and the other methods have spin only where it found one. In a bond or a structure the slab's atoms are marked (s) and the layer's (l), and z is from the slab's highest atom under the layer alone. Atoms count as bonded within 1.22 times the sum of their covalent radii plus 0.1 Å, and hollows of different stacking aren't told apart. Wavenumbers are with the slab held still, so by the reduced mass the stretch of a bond to one of its atoms is too low, by up to about half where that atom is much the lighter. The layer is held still too, so the stretch of a heavy atom's bond to one of its light atoms can be several times too low. The layer serves as the surface. Its atoms stay near their places in the lowest arrangement found in which all touch the slab, and none of the slab's moves by over about 1.8 Å. Each energy is taken against that layer alone. Whatever the equation names is added to the whole layer. Whether such a layer would form, or last at a process's temperature, isn't tested here.", "the_layer_alone_in_rev-vdW-DF2": {"copies_by_their_bonds": {"Al to 1 Al": 12, "Al to 5 Al": 6, "Al to 4 Al and 1 Ti": 6}, "contacts_of_bonding_length_between_copies": {"Al–Al": 72}}, "known_errors": ["Against 9 binding energies of H, O and small molecules on Ru, Rh and Ir, derived from measurements, the mean absolute error was 0.33 eV (29% of the mean size) in rev-vdW-DF2, 0.49 (43%) in r²SCAN+rVV10, 0.33 (29%) in optB88-vdW and 0.29 (25%) in RPBE. In rev-vdW-DF2, all of them were too strong. RPBE's error is mostly that of NH₃ and two alkanes, which it binds too weakly or not at all. In rev-vdW-DF2, 7 differences between them of over 0.2 eV (0.61 on average) were 25% off, and 100% had the right sign. So rev-vdW-DF2 missed our pass mark (0.2 eV and 25%, with differences under 50% off and 85% right in sign). Trends between faces are barely tested. No measured case had a halogen, a precursor or a large ligand, or was on Mo or a compound.", "That check is of clean faces. Among spectators only two values were checked, water's binding among O on Ru and CO's barrier to burning among O on Rh (with 0.44 of a layer, against the measured 0.5), and the mean absolute error was 0.18 eV (20% of the mean size) in rev-vdW-DF2, 0.33 (37%) in r²SCAN+rVV10, 0.18 (21%) in optB88-vdW and 0.27 (30%) in RPBE. These are too few for a pass.", "A lower arrangement may exist. A fragment that is no step's reactant has seldom had such a start.", "Of 161 random states and tops on covered faces, a search twice as long from another seed found one lower by over 0.1 eV for 29 (18%), by 1.12 eV at most, and only a higher one for 25. It found one for 1 of the 2 that had none.", "In 14 random cases with no spin in the narrower cells, VASP's r²SCAN+rVV10 gave the saddles' heights over their two ends within 0.008 eV of this program's on average (1.0% of their mean size), and 0.04 eV at worst."], "search": "The learned potential PET-MAD relaxed 32 starts. Another learned potential relaxed the lowest again, with more starts. DFT relaxed 4 of the proposed structures.", "reaction": "Al(solid) → Al*", "its_energy_eV": {"covered": {"rev-vdW-DF2": 0.24, "r²SCAN+rVV10": 0.45, "optB88-vdW": 0.07, "RPBE": 0.62, "range": "0.55 eV, 159% of their mean size (0.38 eV without RPBE)", "signs": "agree"}, "clean": {"rev-vdW-DF2": 0.03, "r²SCAN+rVV10": 0.07, "optB88-vdW": 0.0, "RPBE": 0.03}}, "rise_from_the_clean_face_eV": {"rev-vdW-DF2": 0.21, "r²SCAN+rVV10": 0.38, "optB88-vdW": 0.08, "RPBE": 0.59, "range": "0.51 eV, 162% of their mean size (0.30 eV without RPBE)", "signs": "agree"}, "in_rev-vdW-DF2": {"bonded": "Al to 6 Al", "bonded_on_the_clean_face": "Al to 5 Al", "bonds_to_the_slab_Å": {"Al1–Al(l)": [2.67, 2.67, 2.77, 2.77, 2.78, 2.78]}, "bader_charge_e": 0.08, "work_function_eV": {"the_layer_alone": 4.32, "with_it": 4.25}, "wavenumbers_cm-1": "183 211 224", "structure_Å": "Al1 0.00 0.00 3.47; Al(l) 1.43 0.00 1.22; Al(l) 1.40 -2.31 2.82; Al(l) -1.42 0.00 1.21; Al(l) -1.39 -2.31 2.82; Al(l) -1.40 2.31 2.82; Al(l) 1.39 2.31 2.82"}, "notes_on_the_results": {"doubts": ["Al* moves an atom of the slab or the layer by 1.48 Å, so it doesn't simply lie on the face as that was cut."]}, "run_times": ["a search for a fragment's layers with the learned potential PET-MAD (114 atoms): 1,811 s on 16 vCPUs (AMD EPYC).", "anneals by molecular dynamics, and relaxations with a learned potential, and not DFT (108 atoms): 63 s on one shared H100.", "relaxations with a learned potential, and not DFT, 2 runs (108 to 109 atoms): 2 to 8 s each on one shared H100.", "rev-vdW-DF2 relaxation of a slab in our DFT code, 8 runs (108 to 109 atoms): 34 to 169 s each on 16 vCPUs (AMD EPYC, Intel Xeon).", "rev-vdW-DF2 single point on a slab in our DFT code, with a search for lower electronic states, 3 runs (108 to 109 atoms): 47 to 407 s each on 16 vCPUs (AMD EPYC, Intel Xeon).", "a search for a fragment's poses with the learned potential PET-MAD (109 atoms): 90 s on 16 vCPUs (Intel Xeon).", "r²SCAN+rVV10 single point on a slab in our DFT code, with a search for lower electronic states, 2 runs (108 to 109 atoms): 149 to 380 s each on 16 vCPUs (AMD EPYC, Intel Xeon).", "optB88-vdW single point on a slab in our DFT code, with a search for lower electronic states, 2 runs (108 to 109 atoms): 55 to 62 s each on 16 vCPUs (AMD EPYC, Intel Xeon).", "RPBE single point on a slab in our DFT code, with a search for lower electronic states, 2 runs (108 to 109 atoms): 28 to 41 s each on 16 vCPUs (AMD EPYC).", "rev-vdW-DF2 force constants of an adsorbate by finite differences in our DFT code (109 atoms): 74 s on 16 vCPUs (AMD EPYC)."]}